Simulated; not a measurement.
{"formula": "Mn3Ni12Sb", "space_group": "P4/mmm", "property": "orbital make-up of the electronic states", "method": {"name": "r²SCAN, with Löwdin's projections of the states", "program": "our DFT code", "known_error": "In our tests on 61 crystals, our DFT code and VASP agreed within 0.05 eV on a centre and 1 point on a share nine times in ten, but another choice of orbitals often changes a share by 10 to 60% of itself, and typically moves a centre by 0.1 eV, or by 0.3 for an early metal's d and 0.7 for a metal's p."}, "notes": ["Our DFT code projects the states on free atoms' orbitals, made orthogonal by Löwdin's method, and our own script averages over energy, so counts and shares are approximate.", "A shell's centre is the mean energy of the middle 80% of its filled states, over all its element's atoms, and its marks are the means around their 10% and 90% points. Its count includes its share of the bonds, so a formally empty shell has one too.", "Energies are from the Fermi level, and states are counted down to −12 eV, or −17 for Sb 5s and Sb 5p. A shell may have gaps between its marks, so its centre is a mean and needn't be a level. Weight in a distant band can pull a mark far out, and the centre too.", "Densities of states are of both spins, and are converged to about 5%, except beside narrow peaks and in dips. Those at the Fermi level are averaged over about 0.1 eV, so beside a steep edge they take in its tail.", "The rest of the states lies in shells that aren't named, such as most elements' outer s, or in no orbital, as between the atoms. Most metals' empty p shells aren't projected on, so their neighbours' counts and shares take in part of that weight.", "These states are calculated without spin–orbit coupling, which would split Sb 5p.", "The remaining notes are on the crystal's structure and ground state.", "r²SCAN can give a metal moments that are too large, or that the real one lacks, and can choose the wrong order."], "values": {"filled_shells": {"Mn 3d": {"electrons_per_atom": 5.7, "centre_eV": -2.59, "lower_mark_eV": -4.6, "upper_mark_eV": -0.8}, "Ni 3d": {"electrons_per_atom": 8.8, "centre_eV": -2.12, "lower_mark_eV": -4.0, "upper_mark_eV": -0.8}, "Sb 5s": {"electrons_per_atom": 1.6, "centre_eV": -10.99, "lower_mark_eV": -12.8, "upper_mark_eV": -4.1}, "Sb 5p": {"electrons_per_atom": 3.6, "centre_eV": -5.44, "lower_mark_eV": -7.7, "upper_mark_eV": -2.0}}, "states_at_the_fermi_level_per_eV_per_atom": 0.51, "mean_states_per_eV_per_atom_in_ranges_from_the_fermi_level": {"−1.5 to 0 eV": 1.84, "−0.3 to 0 eV": 0.53, "0 to 0.3 eV": 0.51, "0 to 1.5 eV": 0.43}, "shares_at_the_fermi_level_percent": {"Ni 3d": 74, "Mn 3d": 7, "Sb 5p": 3, "Sb 5s": 1, "the rest": 15}, "states_at_the_fermi_level_per_eV_per_atom_of_its_element": {"Mn 3d": 0.18, "Ni 3d": 0.5, "Sb 5s": 0.042, "Sb 5p": 0.27}}, "structure": {"cell": {"a": 3.601, "c": 14.252}, "sites": [["Mn", "1a", 0, 0, 0], ["Mn", "2g", 0, 0, 0.2434], ["Ni", "1c", 0.5, 0.5, 0], ["Ni", "1d", 0.5, 0.5, 0.5], ["Ni", "2h", 0.5, 0.5, 0.246], ["Ni", "4i", 0, 0.5, 0.1224], ["Ni", "4i", 0, 0.5, 0.367], ["Sb", "1b", 0, 0, 0.5]], "relaxed_in": "r²SCAN", "starting_structure": "a calculated one from the Alexandria database"}, "ground_state": {"method": "r²SCAN", "program": "our DFT code", "energy_above_hull_meV_per_atom": 12, "magnetic_order": "ferromagnetic"}, "notes_on_the_results": {"notes": ["Within 1.5 eV of the Fermi level the density of states, per eV and atom and averaged over about 0.1 eV, is highest (2.94) at −1.15 eV. Within 1.5 eV of the Fermi level it is lowest (0.23) at +1.20 eV."]}, "run_times": {"this_property": ["Our DFT code, r²SCAN single point with density of states (16 atoms, 300 k-points, 1,620-point k-mesh for the density of states, spin-polarised): 2.4 min on 16 vCPUs (Intel Xeon)."]}}